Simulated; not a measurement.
{"film": "amorphous Ga–Zn oxide (Ga:Zn = 1:2)", "defect": "one added H", "method": "Plane-wave PAW DFT in VASP 6.6.1, with the potentials In_d, Ga_d_GW, Zn, O and H, at 450 eV, in a periodic amorphous cell of about 72 metal atoms, made self-consistent at the one k-point (¼, ¼, ¼). Each run begins with a rough one in PBEsol, which in a charged cell gives a BRMIX warning, as it starts from neutral atoms. Every run is a single point at a structure that r²SCAN relaxed in our DFT code, in a cell that a learned potential had quenched. A defect's structure is a minimum from a search about one site. It needn't be the lowest there, nor its charge the stable one. The cell has one defect for about 100 O, and a uniform background cancels any charge. Its O are matched to the perfect film's by the least movement, which also names any vacant site, and a distance from the defect is from the nearest of that site and its H. The O K edge is the absorption of X-rays by one O's 1s electron, in the dipole approximation, as the mean of three polarisations. The cell is made self-consistent, without spin, with a whole 1s electron or half of one taken from that O and from the cell, in the meta-GGA r²SCAN or LAK. With that density held, the empty levels are found at four special k-points. A line's energy is its level, plus the cost in total energy of the whole hole in the same functional, plus one constant for each method, which puts crystalline ZnO's highest peak at 537.6 eV, the median of seven published spectra, which span 1.1 eV. Lines are Gaussians, 1 eV wide at half height, and there are no vibrations or excitations of a second electron. Everything is for 528 to 548 eV. The edge is where the cross-section first reaches 0.25 Mb, the mean energy is weighted by it, and a peak is a maximum that stands out by 3% of the highest. An initial-state shift is the depth of r²SCAN's 1s level with no hole, less the mean in the perfect cell. For that, the levels of the half of the atoms that lie furthest from the defect are aligned with the perfect cell's. The O is the hydroxyl's, or at a vacancy the one within 4 Å whose level the vacancy changes most, up or down. It's compared with the O at the same site of the perfect film. A film's spectrum would be the mean over all its O. The initial-state shifts aren't corrected for the charged defect's periodic images or background. In, Ga and Zn count as bonded to O within 2.65, 2.35 and 2.5 Å, and to H within 2.45, 2.2 and 2.25, and H to O within 1.3.", "film's_making": "The film is modelled by 7 cubic, periodic and stoichiometric cells of 156 atoms, with no surface and no hydrogen of their own. A learned potential cooled each from a melt, at 30 K/ps from 1,900 to 700 K, at no pressure. Most compositions were cooled more slowly, but those like this one then tend to crystallise. 1 more of this film's cells was dropped for beginning to crystallise. r²SCAN relaxed the cells to zero pressure, though a cube keeps a shear stress of about 1 GPa, and aged them: it put a vacancy (neutral, and +2) or a proton at each O, or a hydride beside each metal atom, relaxed, undid that and relaxed again, and kept any form that was over 0.04 eV lower with no O–O or metal–metal bond. A wider search can still find lower ones. A sputtered or ALD film isn't made so, and its structure may differ.", "known_errors": "At three sites in r²SCAN with a whole hole, a 3×3×3 mesh in place of the four k-points changed the cross-section by 1% on average, and moved the edge and peaks by at most 0.1 eV, though a faint peak can come or go. No larger cell was tried, and no second code has repeated a spectrum.", "lab_check": "Six measured peaks of crystalline β-Ga₂O₃, In₂O₃ and Mg(OH)₂ were compared with our nearest ones. On the scale that we had fixed beforehand, from the highest peaks of ZnO and MgO, r²SCAN's with a whole hole were 1.0 eV off on average, or 30% of the peaks' spacing, which misses our bar of 15%. That matched different peaks of MgO, so after seeing the spectra we set the scale here on ZnO alone. On it the miss is 0.5 eV (15%) with a whole hole in either functional, which is no fresh test. Half a hole does as well on the oxides, but gives no separate first peak in the hydroxide. The heights weren't checked, and we found no measured spectrum of a film like these or of a defect.", "series": "O K edges: added H atoms in amorphous Ga–Zn oxide (Ga:Zn = 1:2)", "cell": {"name": "cell 5, site 126", "atoms_with_no_defect": "Ga24 Zn48 O84", "side_Å": 12.67, "film's_density_g/cm³": 5.14}, "charge": "+1", "hydrogen_is": "a hydroxyl", "atoms_within_4_Å_of_the_defect_or_described_below,_by_their_numbers_in_this_cell,_xyz_in_Å": "H 156: 0.00 0.00 0.00; O 108: -0.31 -0.92 -0.17; O 136: 1.06 1.34 0.27; Zn 28: 1.29 -1.56 -1.11; Zn 70: -2.11 -0.86 -1.08; Ga 5: 0.81 1.33 2.10; Zn 68: 0.15 -2.30 1.57; O 125: -0.58 0.27 2.84; Ga 7: 0.91 2.55 -1.13; O 132: 0.58 1.49 -2.59; O 137: 1.84 -0.34 2.47; O 126: -2.18 0.77 -2.08; Zn 59: -2.22 -0.46 2.14; Zn 71: 2.99 1.02 -0.39; O 134: 2.75 -0.46 -1.66; O 122: 1.46 -2.94 0.32; O 118: -3.23 -0.74 0.51; O 78: -0.46 2.93 2.08; Ga 8: -0.99 0.89 -3.43; O 103: -1.74 -2.48 2.16; O 142: 0.87 -3.09 -2.34", "about_this_form": ["The film doesn't go back once this defect is undone, so its changes include a lasting rearrangement."], "O": "atom 108", "is": "a hydroxyl's O", "neighbours_(and_how_many_O_each_metal_has)": "Zn at 1.96 Å (4 O), Zn at 2.02 Å (4 O), Zn at 2.27 Å (4 O); H at 0.990 Å", "from_the_defect_Å": 0.99, "in_the_perfect_film": "Zn at 1.93 Å (4 O), Ga at 2.00 Å (5 O), Zn at 2.01 Å (4 O), Zn at 2.04 Å (5 O)", "moved_from_there_Å": 2.08, "initial-state_shift_in_r²SCAN_eV": 0.47, "of_which_the_change_from_the_perfect_film_eV": 0.8, "absorption_in_the_perfect_film": {"cross-section_in_Mb_at_every_0.5_eV_from_528_eV": {"r²SCAN, whole hole": "0.00 0.00 0.00 0.00 0.00 0.01 0.05 0.12 0.25 0.43 0.65 0.79 0.84 0.84 0.85 0.82 0.75 0.68 0.67 0.69 0.74 0.78 0.73 0.67 0.67 0.71 0.73 0.72 0.71 0.66 0.57 0.47 0.38 0.30 0.26 0.27 0.30 0.33 0.36 0.36 0.35", "r²SCAN, half a hole": "0.00 0.00 0.00 0.00 0.01 0.04 0.08 0.16 0.28 0.43 0.60 0.70 0.78 0.87 0.92 0.88 0.81 0.77 0.75 0.75 0.80 0.83 0.81 0.77 0.84 0.91 0.97 0.98 0.92 0.82 0.74 0.64 0.49 0.38 0.35 0.37 0.39 0.42 0.41 0.38 0.40", "LAK, whole hole": "0.00 0.00 0.00 0.00 0.00 0.03 0.08 0.17 0.30 0.48 0.67 0.76 0.77 0.80 0.81 0.76 0.71 0.66 0.65 0.67 0.72 0.73 0.68 0.64 0.66 0.68 0.70 0.70 0.69 0.63 0.55 0.47 0.38 0.30 0.26 0.27 0.31 0.34 0.36 0.35 0.34"}, "peaks_in_eV_(and_Mb)": {"r²SCAN, whole hole": "535.0 (0.85), 538.4 (0.78), 541.0 (0.73)", "r²SCAN, half a hole": "535.0 (0.92), 538.6 (0.83), 541.3 (0.99), 546.6 (0.42)", "LAK, whole hole": "534.9 (0.81), 538.3 (0.74), 541.4 (0.70), 547.1 (0.36)"}, "edge_eV": {"r²SCAN, whole hole": 532.01, "r²SCAN, half a hole": 531.9, "LAK, whole hole": 531.82}, "mean_energy_eV": {"r²SCAN, whole hole": 538.87, "r²SCAN, half a hole": 539.2, "LAK, whole hole": 538.82}}, "absorption_with_the_defect": {"cross-section_in_Mb_at_every_0.5_eV_from_528_eV": {"r²SCAN, whole hole": "0.00 0.00 0.00 0.00 0.00 0.00 0.00 0.00 0.01 0.04 0.11 0.24 0.40 0.57 0.74 0.83 0.91 0.97 0.95 0.92 0.99 1.16 1.45 1.52 1.22 0.90 0.66 0.55 0.49 0.43 0.45 0.47 0.42 0.33 0.27 0.25 0.25 0.27 0.31 0.34 0.36", "r²SCAN, half a hole": "0.00 0.00 0.00 0.00 0.00 0.00 0.00 0.01 0.03 0.07 0.14 0.24 0.35 0.48 0.58 0.64 0.75 0.79 0.76 0.82 0.89 0.85 0.91 1.15 1.45 1.58 1.45 1.18 0.87 0.74 0.75 0.71 0.56 0.44 0.37 0.34 0.34 0.36 0.39 0.42 0.44", "LAK, whole hole": "0.00 0.00 0.00 0.00 0.00 0.00 0.00 0.00 0.01 0.04 0.11 0.24 0.40 0.59 0.76 0.85 0.92 0.95 0.89 0.87 0.96 1.14 1.43 1.49 1.18 0.86 0.63 0.53 0.50 0.43 0.43 0.45 0.42 0.33 0.27 0.25 0.25 0.27 0.31 0.34 0.36"}, "peaks_in_eV_(and_Mb)": {"r²SCAN, whole hole": "539.3 (1.55)", "r²SCAN, half a hole": "540.5 (1.58)", "LAK, whole hole": "536.4 (0.95), 539.3 (1.52)"}, "edge_eV": {"r²SCAN, whole hole": 533.54, "r²SCAN, half a hole": 533.57, "LAK, whole hole": 533.53}, "mean_energy_eV": {"r²SCAN, whole hole": 539.42, "r²SCAN, half a hole": 540.18, "LAK, whole hole": 539.41}}, "change_from_the_perfect_film_eV": {"edge": {"r²SCAN, whole hole": 1.53, "r²SCAN, half a hole": 1.67, "LAK, whole hole": 1.71}, "mean energy": {"r²SCAN, whole hole": 0.55, "r²SCAN, half a hole": 0.97, "LAK, whole hole": 0.58}}, "run_times": ["r²SCAN ground state, with core levels and field gradients, in VASP, 2 runs (156 to 157 atoms): 407 to 606 s each on 16 vCPUs (AMD EPYC, Intel Xeon).", "r²SCAN single point with a core hole, and its absorption at that density, in VASP, 2 runs (156 to 157 atoms): 1,603 to 1,655 s each on 16 vCPUs (AMD EPYC, Intel Xeon).", "r²SCAN single point with half a core hole, and its absorption at that density, in VASP, 2 runs (156 to 157 atoms): 1,210 to 1,328 s each on 16 vCPUs (AMD EPYC, Intel Xeon).", "LAK single point with a core hole, and its absorption at that density, in VASP, 2 runs (156 to 157 atoms): 1,116 to 1,998 s each on 16 vCPUs (AMD EPYC, Intel Xeon).", "LAK ground state, with core levels and field gradients, in VASP, 2 runs (156 to 157 atoms): 398 to 540 s each on 16 vCPUs (AMD EPYC, Intel Xeon)."]}